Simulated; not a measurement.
{"formula": "WTe2", "space_group": "P-6m2", "property": "electronic permittivity and Born charges", "method": {"name": "HSE06 perturbation theory, with the ions held, on the structure from r²SCAN+rVV10", "program": "dft", "known_error": "In our tests of HSE06 on 19 crystals without moments, the electronic permittivity was typically 2% from the measured one, and at worst 35% too low."}, "notes": ["The indices and the reflectance, at normal incidence, hold well below the gap and above the vibrations, and the polarisability is by Clausius and Mossotti's relation. A single permittivity is a mean over directions, and the single index and the reflectance follow from the mean electronic permittivity. The principal indices are listed lowest first, and the birefringence is their spread.", "Tensors have x along a and y in the plane of a and b, and a Born tensor is that of the atom at its site's listed position, with a row for each direction of the field. An element's sites are numbered in the structure's order.", "The structure's stability wasn't tested in HSE06.", "The values leave out spin–orbit coupling.", "The remaining notes are on the crystal's structure and ground state.", "Without spin–orbit coupling, a narrow gap in r²SCAN+rVV10 of a compound of Sb, Te, Hg or Tl can be too wide as well as too narrow.", "With spin–orbit coupling a gap in r²SCAN+rVV10 is usually too narrow, so it needn't be nearer the real one than the gap without."], "caution": "Some of these results are doubtful; see the notes after them.", "values": {"electronic_permittivity": 12.9, "refractive_index": 3.59, "principal_refractive_indices": [2.534, 4.021, 4.021], "birefringence": 1.486, "reflectance_below_the_gap": 0.319, "electronic_polarisability_Å3_per_formula_unit": 15.2, "electronic_permittivity_tensor": [[16.2, 0, 0], [0, 16.2, 0], [0, 0, 6.42]], "born_charges_e": [{"site": "W1", "mean": -2.1, "tensor": [[-2.66, 0, 0], [0, -2.66, 0], [0, 0, -0.96]]}, {"site": "W2", "mean": -2.08, "tensor": [[-2.64, 0, 0], [0, -2.64, 0], [0, 0, -0.96]]}, {"site": "Te1", "mean": 1.04, "tensor": [[1.33, 0, 0], [0, 1.33, 0], [0, 0, 0.47]]}, {"site": "Te2", "mean": 1.04, "tensor": [[1.31, 0, 0], [0, 1.31, 0], [0, 0, 0.48]]}, {"site": "Te3", "mean": 1.05, "tensor": [[1.33, 0, 0], [0, 1.33, 0], [0, 0, 0.49]]}]}, "structure": {"cell": {"a": 3.538, "c": 22.061}, "sites": [["W", "1a", 0, 0, 0], ["W", "2h", "1/3", "2/3", 0.3222], ["Te", "2g", 0, 0, 0.2406], ["Te", "2g", 0, 0, 0.4038], ["Te", "2h", "1/3", "2/3", 0.0816]], "relaxed_in": "r²SCAN+rVV10", "starting_structure": "a calculated one from the Alexandria database"}, "ground_state": {"method": "r²SCAN+rVV10", "program": "dft", "energy_above_hull_meV_per_atom": 42, "magnetic_order": "none"}, "notes_on_the_results": {"notes": ["The field's k-mesh was a little too coarse. So HSE06's response is corrected by two thirds of the change that r²SCAN shows from that mesh to a converged one, since HSE06's electronic permittivity changed by about that share in our tests. Uncorrected, the mean electronic permittivity is 12.56.", "Where the gap without exact exchange is narrow or closed, as it is here, HSE06's electronic permittivity can be far off.", "The remaining notes are on the crystal's structure and ground state.", "In a separate calculation of its elastic constants at 0 K, a strain lowered the structure's energy, so it came out mechanically unstable. These values are for it undistorted.", "The crystal lies 42 meV per atom above another structure of this formula, one from the Materials Project in space group Pmn2_1."]}, "run_times": {"this_property": ["HSE06 single point (9 atoms, 36 k-points): 39 s on 16 vCPUs (Intel Xeon).", "HSE06 DFPT permittivity and Born charges with their ground state (9 atoms, 36 k-points): 5.5 min on 32 vCPUs (Intel Xeon).", "r²SCAN DFPT permittivity and Born charges with their ground state (9 atoms, 36 k-points): 2.6 min on 4 vCPUs (Intel Xeon).", "r²SCAN DFPT permittivity and Born charges with their ground state (9 atoms, 162 k-points, 1,936-point k-mesh for the field's response in a reduced basis): 6.2 min on 16 vCPUs (AMD EPYC).", "Together these used 4.9 vCPU-hours."]}}